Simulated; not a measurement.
{"conductor": "Mo2N (fcc metal with ordered N in half of its octahedral holes)", "space_group": "I4_1/amd (141)", "shape": "a free-standing (001) film", "atoms_in_the_bare_cut's_repeat": "Mo12N6", "nominal_thickness_nm_at_r²SCAN's_lattice": 1.19, "series": ["The (001) films of Mo2N (fcc metal with ordered N in half of its octahedral holes)", "Conductors' bare films of about 1.15 nm in thickness"], "about": "The ballistic conductance counts the channels that are open along the current, with the atoms at rest. It's the most that this perfect periodic structure could pass, with ideal contacts, and isn't a resistivity: a real line conducts far less once it's longer than a mean free path, and roughness can scatter its surface's states most.", "method": "Plane-wave PAW DFT in VASP, in r²SCAN, PBEsol, RPBE and PBEsol+SOC, at 450 eV, with the datasets N and Mo_pv, about 15 Å of vacuum and no dipole correction. The structure is r²SCAN's, and in PBEsol and RPBE it's scaled evenly to that method's own bulk volume, without being relaxed again. PBEsol+SOC adds spin–orbit coupling to PBEsol's converged potential, without further self-consistency. The self-consistent run, which gives the work function, has a Gaussian smearing of 0.06 eV, and k-points that span 60 Å or more. In its fixed potential we took the bands and their slopes at 121 k-points in r²SCAN. Our own script then continued each level linearly across its cell of that mesh, found the chemical potential at 300 K, and averaged the number of open channels over the electrons' energies. The bulk's values are calculated likewise, along the same direction. The nominal thickness is that of a layer that holds the conductor's atoms at the bulk's mean volume for an atom. The excess energy is at 0 K, over as much of the bulk crystal as its atoms make. 1 fΩ m² is 10⁻¹⁵ Ω m², and one quantum is 77.5 µS.", "structure_found_by": "It's a flat cut through the crystal. It keeps r²SCAN's bulk lattice along its plane, in the shortest repeat. PBEsol relaxed all its atoms, both as cut and from a shaken start with no symmetry. The shaken one ended no lower, to within 7 meV, so r²SCAN then relaxed the other. Longer repeats and other packings weren't searched, so it needn't be the lowest form, and a real film might reconstruct or break up. r²SCAN's relaxation has 0.1 eV of smearing, and k-points that span 40 Å or more. With those it also tried a start with parallel moments and one with mixed signs. No moment of 0.1 μB stayed that lowers the cell by 3 meV, so the final runs start with no spin.", "tests": "Our sums gave free electrons' exact conductance within 1% in one, two and three dimensions, but they can miscount at a node or a small gap, usually upwards, unless the mesh there is very fine. Several metals' bulk conductances are within about 1% of those that a second code, our DFT code, gave by another method, and CoSi's and CuAl2's within 3%. A finer mesh moved most tested bulks' by at most about 1%. In seven films, of Cu, Ru, Mo, NiAl, MoP, CoSi and NbAs, a cutoff of 600 eV, 5 Å more vacuum, denser k-points or a finer mesh for the bands moved r²SCAN's conductance by at most 1.1%, its excess energy by 0.4% and its work function by 0.03 eV (0.7%). ", "lab_check": "The conductance hasn't been checked against measurements. The work functions missed our check, on 24 clean faces of ten elements, in films of 1.5 nm or more, against Derry, Kern and Worth's recommended values (as arXiv:1902.07811 quotes them). On average r²SCAN's were 0.28 eV (5.9%) off, PBEsol's 0.20 eV (4.2%) and RPBE's 0.41 eV (8.7%), mostly too low, where our mark was 5%. Their changes between faces were 38 to 43% off, against a mark of 35%, though about 89% had the right sign.", "results": {"r²SCAN": {"ballistic_conductance_along": {"[010]": {"in_quanta_of_2e2_over_h_per_nm_of_width": 9.89, "per_area_of_the_cross_section_per_fOhm_m2": 0.644, "the_bulk's_per_fOhm_m2": 0.922, "over_the_bulk's": 0.699, "quanta_with_the_chemical_potential_shifted_by_eV": {"-0.2": 12.2, "-0.1": 11.1, "+0.1": 10.3, "+0.2": 11.3}, "conductivity_over_the_bulk's_if_all_states_had_one_lifetime": 0.752}, "[100]": {"in_quanta_of_2e2_over_h_per_nm_of_width": 6.25, "per_area_of_the_cross_section_per_fOhm_m2": 0.408, "the_bulk's_per_fOhm_m2": 0.922, "over_the_bulk's": 0.442, "quanta_with_the_chemical_potential_shifted_by_eV": {"-0.2": 9.01, "-0.1": 7.78, "+0.1": 5.9, "+0.2": 6.64}, "conductivity_over_the_bulk's_if_all_states_had_one_lifetime": 0.297}}, "density_of_states_at_the_chemical_potential_per_eV_and_atom_of_the_conductor": 0.529, "the_bulk's_density_of_states": 0.662, "work_function_eV": 3.57, "excess_energy_eV_per_atom": 0.23, "excess_energy_per_nominal_surface_J_m2": 1.83}, "PBEsol": {"lengths_scaled_by": 0.9936, "ballistic_conductance_along": {"[010]": {"in_quanta_of_2e2_over_h_per_nm_of_width": 10.6, "per_area_of_the_cross_section_per_fOhm_m2": 0.698, "the_bulk's_per_fOhm_m2": 0.954, "over_the_bulk's": 0.731, "quanta_with_the_chemical_potential_shifted_by_eV": {"-0.2": 12.1, "-0.1": 11.7, "+0.1": 10.6, "+0.2": 11.2}, "conductivity_over_the_bulk's_if_all_states_had_one_lifetime": 0.756}, "[100]": {"in_quanta_of_2e2_over_h_per_nm_of_width": 6.51, "per_area_of_the_cross_section_per_fOhm_m2": 0.427, "the_bulk's_per_fOhm_m2": 0.954, "over_the_bulk's": 0.448, "quanta_with_the_chemical_potential_shifted_by_eV": {"-0.2": 8.76, "-0.1": 8.32, "+0.1": 5.76, "+0.2": 6.84}, "conductivity_over_the_bulk's_if_all_states_had_one_lifetime": 0.274}}, "density_of_states_at_the_chemical_potential_per_eV_and_atom_of_the_conductor": 0.628, "the_bulk's_density_of_states": 0.718, "work_function_eV": 3.81, "excess_energy_eV_per_atom": 0.247, "excess_energy_per_nominal_surface_J_m2": 1.99}, "RPBE": {"lengths_scaled_by": 1.0072, "ballistic_conductance_along": {"[010]": {"in_quanta_of_2e2_over_h_per_nm_of_width": 10.3, "per_area_of_the_cross_section_per_fOhm_m2": 0.666, "the_bulk's_per_fOhm_m2": 0.923, "over_the_bulk's": 0.721, "quanta_with_the_chemical_potential_shifted_by_eV": {"-0.2": 12.0, "-0.1": 11.5, "+0.1": 10.4, "+0.2": 11.2}, "conductivity_over_the_bulk's_if_all_states_had_one_lifetime": 0.759}, "[100]": {"in_quanta_of_2e2_over_h_per_nm_of_width": 6.26, "per_area_of_the_cross_section_per_fOhm_m2": 0.405, "the_bulk's_per_fOhm_m2": 0.923, "over_the_bulk's": 0.439, "quanta_with_the_chemical_potential_shifted_by_eV": {"-0.2": 8.61, "-0.1": 8.05, "+0.1": 5.75, "+0.2": 6.84}, "conductivity_over_the_bulk's_if_all_states_had_one_lifetime": 0.28}}, "density_of_states_at_the_chemical_potential_per_eV_and_atom_of_the_conductor": 0.632, "the_bulk's_density_of_states": 0.756, "work_function_eV": 3.52, "excess_energy_eV_per_atom": 0.182, "excess_energy_per_nominal_surface_J_m2": 1.43}, "PBEsol+SOC": {"lengths_scaled_by": 0.9936, "ballistic_conductance_along": {"[010]": {"in_quanta_of_2e2_over_h_per_nm_of_width": 10.4, "per_area_of_the_cross_section_per_fOhm_m2": 0.681, "the_bulk's_per_fOhm_m2": 0.941, "over_the_bulk's": 0.723, "quanta_with_the_chemical_potential_shifted_by_eV": {"-0.2": 11.7, "-0.1": 11.3, "+0.1": 10.2, "+0.2": 10.6}, "conductivity_over_the_bulk's_if_all_states_had_one_lifetime": 0.743}, "[100]": {"in_quanta_of_2e2_over_h_per_nm_of_width": 6.33, "per_area_of_the_cross_section_per_fOhm_m2": 0.415, "the_bulk's_per_fOhm_m2": 0.941, "over_the_bulk's": 0.441, "quanta_with_the_chemical_potential_shifted_by_eV": {"-0.2": 8.48, "-0.1": 8.02, "+0.1": 5.64, "+0.2": 6.62}, "conductivity_over_the_bulk's_if_all_states_had_one_lifetime": 0.264}}, "density_of_states_at_the_chemical_potential_per_eV_and_atom_of_the_conductor": 0.628, "the_bulk's_density_of_states": 0.723}}, "agreement_on_the_conductance_per_area": {"[010]": {"range_across_methods_as_percent_of_their_mean": 8, "it_is": "below the bulk's in every method"}, "[100]": {"range_across_methods_as_percent_of_their_mean": 5, "it_is": "below the bulk's in every method"}}, "inside_the_film": {"about": "In r²SCAN. The shares of the conductance along [010] weigh each state by its projections on the atoms' spheres, which favour d orbitals.", "layers": 18, "spacings_of_the_top_layers_in_the_bulk_and_here_A": [[0.11, -0.298], [0.11, 0.392], [1.762, 1.618]], "percent_of_the_conductance_by_layer_from_the_top": [["Mo", 9.2], ["N", 0.8], ["Mo", 8.6], ["Mo", 4.2], ["N", 1.0], ["Mo", 8.9], ["Mo", 9.4], ["N", 0.9], ["Mo", 7.1], ["Mo", 7.1], ["N", 0.9], ["Mo", 9.4], ["Mo", 8.9], ["N", 1.0], ["Mo", 4.2], ["Mo", 8.6], ["N", 0.8], ["Mo", 9.2]]}, "structure_in_r²SCAN": {"repeat_A": [[4.2553, 0.0, 0.0], [0.0, 4.2553, 0.0]], "currents'_directions": {"[010]": [1.0, 0.0, 0.0], "[100]": [0.0, -1.0, 0.0]}, "atoms_A": [["Mo", 2.128, 0.0, 7.57], ["N", 0.0, 0.0, 7.272], ["Mo", 0.0, 2.128, 7.664], ["Mo", 2.128, 2.128, 9.282], ["N", 2.128, 0.0, 9.594], ["Mo", 0.0, 0.0, 9.445], ["Mo", 0.0, 2.128, 11.563], ["N", 2.128, 2.128, 11.433], ["Mo", 2.128, 0.0, 11.719], ["Mo", 0.0, 0.0, 13.381], ["N", 0.0, 2.128, 13.667], ["Mo", 2.128, 2.128, 13.537], ["Mo", 2.128, 0.0, 15.655], ["N", 0.0, 0.0, 15.506], ["Mo", 0.0, 2.128, 15.818], ["Mo", 2.128, 2.128, 17.436], ["N", 2.128, 0.0, 17.828], ["Mo", 0.0, 0.0, 17.53]]}, "run_times": ["r²SCAN relaxation of a bulk crystal, in VASP, 2 runs (6 atoms): 100 to 253 s each on 16 vCPUs (AMD EPYC).", "r²SCAN bands of a bulk crystal, in VASP (6 atoms): 854 s on 32 vCPUs (AMD EPYC).", "PBEsol relaxation of a bulk crystal, in VASP, 2 runs (6 atoms): 68 to 248 s each on 16 vCPUs (AMD EPYC).", "PBEsol bands of a bulk crystal, in VASP (6 atoms): 453 s on 32 vCPUs (AMD EPYC).", "RPBE relaxation of a bulk crystal, in VASP, 2 runs (6 atoms): 70 to 256 s each on 16 vCPUs (AMD EPYC).", "RPBE bands of a bulk crystal, in VASP (6 atoms): 467 s on 32 vCPUs (AMD EPYC).", "PBEsol bands with spin–orbit coupling of a bulk crystal, in VASP (6 atoms): 1,297 s on 32 vCPUs (AMD EPYC).", "PBEsol relaxation of a film, in VASP, 2 runs (18 atoms): 788 to 1,254 s each on 16 vCPUs (AMD EPYC).", "r²SCAN relaxation of a film, in VASP (18 atoms): 2,642 s on 16 vCPUs (AMD EPYC).", "r²SCAN single point of a film, in VASP, 2 runs (18 atoms): 1,202 to 1,503 s each on 16 vCPUs (AMD EPYC).", "r²SCAN bands of a film, in VASP (18 atoms): 2,629 s on 16 vCPUs (AMD EPYC).", "r²SCAN single point of a bulk crystal, in VASP (6 atoms): 314 s on 16 vCPUs (AMD EPYC).", "PBEsol bands of a film, in VASP (18 atoms): 1,492 s on 16 vCPUs (Intel Xeon).", "PBEsol single point of a bulk crystal, in VASP (6 atoms): 97 s on 16 vCPUs (AMD EPYC).", "RPBE bands of a film, in VASP (18 atoms): 1,016 s on 16 vCPUs (AMD EPYC).", "RPBE single point of a bulk crystal, in VASP (6 atoms): 91 s on 16 vCPUs (AMD EPYC).", "PBEsol bands with spin–orbit coupling of a film, in VASP (18 atoms): 3,615 s on 16 vCPUs (AMD EPYC)."]}